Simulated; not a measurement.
{"formula": "Hf3NbSe8", "space_group": "R-3m", "property": "magnetic ground state among collinear orders", "method": {"name": "r²SCAN+rVV10", "program": "dft", "known_error": "On metals with no moment on V to Ni or in an f shell in our tests, it told rightly whether a magnet has a net moment or is an antiferromagnet in 4 of 7, gave moments to 7 of 18 that have no magnetic order, and made weak magnets' moments several times too large. Its competing phases and elements may have used any of our builds. Put on one zero, their energies agreed within 0.13 meV per atom in nine of ten, but about one magnetic run in fifty ended in another state."}, "notes": ["The moments are spins alone, and a site's is that within a sphere whose radius is about 0.4 of its atom's shortest bond.", "The values with spin–orbit coupling rest on a further run, with no atom moved and the spins started along c. All the others leave it out."], "caution": "Some of these results are doubtful; see the notes after them.", "structure": {"cell": {"a": 7.393, "c": 19.049}, "sites": [["Hf", "9d", 0.5, 0, 0.5], ["Nb", "3b", 0, 0, 0.5], ["Se", "6c", 0, 0, 0.2498], ["Se", "18h", 0.1644, 0.8356, 0.5827]], "relaxed_in": "r²SCAN+rVV10", "starting_structure": "a calculated one from the Alexandria database"}, "values": {"magnetic_order": "antiferromagnetic", "kind_of_order_is_decided_in_this_method": true, "net_moment_μB_per_formula_unit": 0.0, "site_moments_μB": {"Hf": [0.03, -0.03], "Nb": [0.53, -0.53]}, "with_spin_orbit": {"sizes_of_spin_moments_μB": {"Nb": 0.29}}, "without_it_on_the_same_k_points": {"sizes_of_spin_moments_μB": {"Nb": 0.29}}, "list_of_orders": [{"order": "the ground state's order (spins opposed in none of the Nb–Nb pairs at 7.38 Å and all at 7.65 Å)", "energy_meV_per_magnetic_atom": -5.4}, {"order": "parallel spins (0.3 μB on Nb)", "energy_meV_per_magnetic_atom": 0}, {"order": "no moments", "energy_meV_per_magnetic_atom": 1.4}, {"order": "spins opposed in 2/3 of the Nb–Nb pairs at 7.38 Å and 2/3 at 7.65 Å (0.2 μB on Nb)", "energy_meV_per_magnetic_atom": 14.4}]}, "ground_state": {"method": "r²SCAN+rVV10", "program": "dft", "energy_above_hull_meV_per_atom": 51}, "notes_on_the_results": {"notes": ["By their coarse meshes of k-points, the list's energies can be several meV off.", "The crystal's relaxation began in space group C2/m with 12 atoms in the primitive cell, and ended within 0.03 Å of the higher symmetry of space group R-3m.", "Spins are parallel out to 7.39 Å, and opposed in all of the Nb–Nb pairs at 7.65 Å and in all at 10.64 Å. The spins form alternating (001) layers, 6.3 Å apart. With its spins parallel, the net moment is 0.95 μB per formula unit, which counts the spin outside the spheres too. DFT often gives a metal weak moments that the real one lacks, so this one's may not be real.", "This is the lowest state found from ten collinear starts. The list's distances and energies, per Nb, are from rougher runs with fewer k-points, on the structure relaxed from parallel spins. With the two compared states relaxed and with the full k-points, this state lies 4.1 meV per Nb below parallel spins. The list leaves out further states, from +16.1 up."]}}